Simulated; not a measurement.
{"material": "amorphous Hf₅₄Y₃₈Al₈ oxynitride with 19% N", "nominal_atomic_percent": {"Al": 3.06, "Hf": 20.64, "N": 11.74, "O": 50.04, "Y": 14.52}, "how_its_cells_were_made": "The learned potential PET-MAD-S 1.6 cooled 6 melts of about 102 atoms (starting temperature 4200 to 4500 K) at 93 to 300 K/ps, with its pressure corrected to DFT's, to 45% of their starting temperature, and then to 300 K in a few ps. VASP, in r²SCAN+rVV10 without spin, then relaxed each glass's atoms and volume at 0 K. Springs kept the hot anions from pairing. So fast a quench leaves more disorder than a real glass has, and the composition may really crystallise or unmix.", "cell": "Number 2 of 6. One cell's values scatter about the glass's.", "atoms_in_the_cell": {"Al": 3, "Hf": 21, "N": 12, "O": 51, "Y": 15}, "structure": {"method": "A learned potential's quench, last relaxed in r²SCAN+rVV10 by our DFT code.", "cubic_cell_side_angstrom": 11.058, "positions_angstrom": {"Al": [[3.25, 2.86, 7.33], [8.18, 3.68, 2.81], [9.43, 2.5, 5.66]], "Hf": [[8.45, 10.19, 9.64], [2.28, 8.32, 7.29], [5.17, 5.8, 7.45], [2.96, 11.03, 7.98], [5.6, 5.23, 0.06], [10.84, 5.05, 3.58], [10.08, 7.59, 8.68], [7.56, 0.51, 4.36], [5.64, 3.89, 4.88], [0.68, 7.92, 3.75], [3.68, 7.67, 1.22], [8.82, 6.5, 1.06], [5.38, 8.52, 9.54], [5.38, 2.25, 1.88], [8.84, 8.47, 3.71], [3.35, 9.19, 4.34], [0.31, 10.98, 9.8], [6.11, 6.8, 3.51], [7.95, 2.11, 0.02], [0.21, 8.31, 0.5], [9.99, 0.47, 2.02]], "N": [[10.23, 6.68, 4.59], [4.43, 6.88, 10.49], [4.29, 3.09, 3.56], [1.13, 10.12, 7.79], [4.43, 3.69, 0.52], [7.49, 7.65, 2.26], [9.17, 0.42, 0.04], [6.0, 7.53, 7.95], [10.22, 9.19, 10.01], [2.15, 7.83, 5.27], [9.58, 4.87, 1.98], [10.25, 7.9, 2.12]], "O": [[8.93, 6.26, 7.84], [6.42, 0.94, 0.62], [5.49, 2.32, 6.05], [7.1, 9.03, 10.66], [6.63, 10.37, 8.49], [2.24, 8.7, 2.52], [1.94, 7.34, 0.2], [9.29, 3.71, 7.05], [3.68, 9.21, 8.6], [4.36, 9.44, 0.66], [4.7, 6.05, 2.01], [4.79, 5.96, 4.97], [10.85, 9.57, 4.33], [8.99, 9.11, 7.74], [9.39, 3.82, 4.44], [0.92, 7.16, 8.32], [8.46, 9.84, 5.2], [0.66, 1.64, 2.18], [5.72, 0.37, 3.12], [4.09, 1.74, 8.47], [2.42, 0.13, 10.01], [8.34, 10.37, 2.72], [6.97, 3.57, 1.31], [9.47, 3.48, 10.07], [10.97, 1.79, 6.27], [7.09, 5.01, 3.73], [7.1, 2.5, 3.78], [9.74, 1.11, 4.14], [6.7, 4.76, 6.61], [1.73, 4.31, 0.26], [3.6, 1.47, 1.26], [2.66, 11.02, 3.76], [6.11, 10.86, 5.67], [7.23, 2.44, 9.25], [1.62, 5.99, 3.12], [3.59, 9.94, 6.19], [2.66, 1.5, 6.33], [5.55, 4.76, 9.1], [1.27, 3.83, 4.43], [8.23, 1.3, 6.2], [7.55, 5.73, 10.74], [3.19, 6.46, 7.55], [0.66, 1.92, 10.19], [0.47, 10.34, 0.88], [10.22, 6.71, 10.58], [9.9, 0.58, 8.51], [9.09, 2.29, 1.83], [2.05, 3.65, 8.43], [4.88, 8.49, 3.26], [3.93, 4.19, 6.45], [7.4, 7.48, 4.99]], "Y": [[2.63, 5.55, 5.34], [2.32, 5.82, 9.65], [4.39, 0.97, 4.84], [8.57, 5.59, 5.78], [10.16, 10.67, 6.43], [10.87, 3.32, 0.66], [3.03, 4.35, 2.14], [2.54, 10.8, 1.44], [6.42, 9.91, 1.57], [6.46, 1.32, 7.63], [6.99, 9.06, 6.65], [1.1, 1.66, 4.41], [10.82, 2.73, 8.32], [2.96, 2.41, 10.39], [7.9, 4.54, 8.79]]}}, "density": {"method": "The volume that VASP's r²SCAN+rVV10 gave after the learned potential's quench.", "known_error": "It was 4% from the measured density (root mean square) in 45 oxide glasses and dense films.", "g_per_cm3": 7.55}, "thermal_conductivity": {"method": "Calculated by the harmonic theory of Allen and Feldman, in r²SCAN+rVV10 without spin, by our plane-wave PAW DFT code. That relaxed the cell's atoms again at its volume, to 0.003 eV/Å, and found its force constants by perturbation theory, at 500 eV and Γ. They were interpolated to 4×4×4 wavevectors, with the long-ranged forces of the Born charges. A mode's diffusivity sums its couplings to the others by the heat flux, and we gave that sum's delta function a Gaussian's standard deviation of 1.1 meV, which is four spacings of the lower half of the modes. The modes have Bose–Einstein statistics, and the structure is frozen at every temperature. Anharmonicity, the long free paths of sound waves, any electrons' heat and a film's interfaces are left out.", "known_error": "It usually reads low, and it failed its check on films. For about 55 bulk oxide glasses at room temperature, it gave a median 0.8 of the measured value, and 0.65 to 1.1 for eight in ten. About a quarter of those were measured as diffusivities, which we multiplied by our own heat capacities. For 19 oxide and nitride films the median was 0.8 too, but that range was 0.5 to 1.6, and it predicted the changes between one laboratory's films no better than assuming none. In–Zn and In–Ga–Zn oxides read 0.45 to 0.75, and no oxide of Hf or Zr could be checked. Other temperatures are nearly unchecked, and the cold values can be much lower still, as Si₃N₄'s was at 100 K.", "at_300_k_w_per_m_k": 0.829, "along_x_y_and_z_at_300_k_w_per_m_k": [0.812, 0.847, 0.828], "by_temperature_w_per_m_k": {"100 K": 0.414, "150 K": 0.571, "200 K": 0.687, "250 K": 0.77, "300 K": 0.829, "400 K": 0.901, "500 K": 0.941, "600 K": 0.965}}, "dielectric_response": {"method": "Perturbation theory in r²SCAN+rVV10 by our DFT code, on a shifted 2×2×2 mesh, with the ions' part from the harmonic modes at Γ. One soft mode can dominate that part in a cell.", "known_error": "These weren't themselves checked against measurements. In 356 oxide cells both constants were a median 2% above those of a method in VASP, whose static constant erred by about 25% against measured oxides. That one was 1.6 to 1.8 times too high for five of nine films with much La or Zr, and only 0.4 to 0.6 of the four highest measured constants, those of Nb₂O₅, SrTa₂O₆, LaLuO₃ and a bismuth borate.", "electronic_dielectric_constant": 4.59, "static_dielectric_constant": 23.5, "mean_born_charges_e": {"Al": 3.0, "Hf": 4.58, "N": -3.04, "O": -2.5, "Y": 3.92}}, "notes_on_the_results": {"remarks": ["1 of the 6 melts showed Bragg peaks at first, and ended amorphous only when cooled again, faster."]}, "run_times": ["r²SCAN+rVV10 relaxation, perturbation theory with a field and Allen–Feldman sums in our DFT code (102 atoms): 862 s on 16 vCPUs (AMD EPYC)."]}